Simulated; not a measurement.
{"formula": "Ti2MoAl2", "space_group": "C2/m", "property": "relaxed structure and formation energy", "method": {"name": "r²SCAN", "program": "dft", "known_error": "On alloys and other crystals with few anions or none in our tests, it missed measured formation enthalpies by 0.05 eV per atom and volumes by 1.5% on average. Its competing phases and elements may have used any of our builds. Put on one zero, their energies agreed within 0.13 meV per atom in nine of ten, but about one magnetic run in fifty ended in another state."}, "notes": ["A learned potential took the relaxation's first steps, and DFT finished it. No distortion of lower symmetry was looked for, except any that an order of spins or orbitals brings, so the crystal may be unstable against one.", "The hull is built from a list of measured and predicted phases of these elements, in the same method. Most of those were relaxed by a learned potential and then loosely by DFT, which in a few left the potential's cell as it was.", "In our tests the cohesive energies of 22 transition metals missed by 0.4 eV per atom on average, and a compound carries its elements' errors in proportion.", "The states at the Fermi level are averaged over about 0.1 eV.", "The formation energy is relative to ω-Ti (lower in r²SCAN than its usual form), bcc Mo and fcc Al.", "Our list of phases has no other structure of this formula, so none was compared."], "structure": {"cell": {"a": 12.92, "b": 4.425, "c": 2.835, "beta": 101.48}, "sites": [["Ti", "4i", 0.3973, 0, 0.1536], ["Mo", "2a", 0, 0, 0], ["Al", "4i", 0.1937, 0, 0.4929]], "relaxed_in": "r²SCAN", "before_relaxation": {"source": "a calculated one from the Alexandria database", "space_group": "C2/m", "cell": {"a": 12.961, "b": 4.437, "c": 2.848, "beta": 101.58}, "sites": [["Ti", "4i", 0.3976, 0, 0.1543], ["Mo", "2a", 0, 0, 0], ["Al", "4i", 0.1936, 0, 0.4945]]}}, "values": {"formation_energy_eV_per_atom": -0.325, "energy_above_hull_meV_per_atom": 85, "cohesive_energy_eV_per_atom": 4.76, "band_gap_eV": 0.0, "states_at_fermi_level_per_eV_per_atom": 0.66, "unenhanced_sommerfeld_coefficient_mJ_per_K2_per_mol_of_atoms": 1.55, "density_g_per_cm3": 5.14, "volume_Å3_per_atom": 15.88, "magnetic_order": "none", "dimensions_of_bonding": 3, "is_polar": false, "nearest_neighbours_Å": {"Mo–Al": 2.61, "Ti–Mo": 2.66}, "neighbours": {"Ti": "4 Mo (2 at 2.66 and 2 at 3.34 Å), 6 Al at 2.78 to 2.98 Å and 4 Ti (2 at 2.84, 1 at 2.95 and 1 at 2.97 Å)", "Mo": "4 Al (2 at 2.61 and 2 at 3.12 Å), 8 Ti (4 at 2.66 and 4 at 3.34 Å) and 2 Mo at 2.84 Å", "Al": "2 Mo at 2.61 and 3.12 Å, 4 Al (2 at 2.64 and 2 at 2.84 Å) and 6 Ti at 2.78 to 2.98 Å [distorted anticuboctahedron]"}, "lowest_mixture_of_other_formulas": [{"formula": "Ti3MoAl2", "space_group": "P-3m1", "share_of_atoms": 0.646, "formation_energy_eV_per_atom": -0.417, "structure_is_from": "our own calculations"}, {"formula": "TiAl2", "space_group": "I4_1/amd", "share_of_atoms": 0.231, "formation_energy_eV_per_atom": -0.471, "structure_is_from": "the Materials Project"}, {"formula": "Mo3Al", "space_group": "Pm-3n", "share_of_atoms": 0.123, "formation_energy_eV_per_atom": -0.257, "structure_is_from": "the Materials Project"}], "energy_above_that_mixture_meV_per_atom": 85}, "notes_on_the_results": {"notes": ["No lower state came from starting with parallel or opposed spins."]}, "run_times": {"relaxation_and_ground_state": ["The learned potential PET-MAD, first guess at the structure, which DFT may not use (5 atoms): 13 s on 4 vCPUs (AMD EPYC).", "r²SCAN single point, 9 runs (5 atoms): from 7 s (405 k-points, light settings) to 15 s (405 k-points, spin-polarised, light settings) on 4 vCPUs (AMD EPYC), summing to 92 s.", "r²SCAN single point, 4 runs (10 atoms, spin-polarised, light settings): from 6 s (200 k-points) to 12 s (240 k-points) on 16 vCPUs (AMD EPYC), summing to 35 s.", "r²SCAN relaxation (5 atoms, 480 k-points, 6 steps): 5 s on 16 vCPUs (AMD EPYC).", "r²SCAN single point with band energies (5 atoms, 594 k-points, bands at 790 k-points): 7 s on 16 vCPUs (AMD EPYC).", "Together these used 20 vCPU-minutes."]}}